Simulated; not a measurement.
{"formula": "Sr3W2O9", "space_group": "C2/c", "property": "vacancy", "of": {"defect": "O vacancy", "charge": 0}, "method": {"name": "r²SCAN supercell, relaxed in a fixed cell", "program": "dft", "known_error": "In 25 pure metals the vacancy's energy was 0.3 eV from the measured one on average and up to 1.1 eV off, and O's in twelve oxides 0.8 eV and up to 1.9; no alloy or metallic compound was checked, and of magnetic compounds only two oxides, whose O vacancies were 0.3 and 0.9 eV too high."}, "notes": ["Only the neutral defect was calculated, though in a crystal with a gap a charged one may cost less.", "An element's sites are numbered in the order in which the structure lists them.", "The values leave out spin–orbit coupling.", "The remaining notes are on the crystal's structure and ground state.", "The measured crystal that matches it was made under high pressure, and may be only metastable at normal pressure.", "In a wide-gap oxide of Ti, V, Nb, Ta, Mo or W, the gap in r²SCAN is typically 0 to 15% below the measured edge of absorption, by our tests."], "caution": "Some of these results are doubtful; see the notes after them.", "structure": {"cell": {"a": 9.666, "b": 5.585, "c": 13.778, "beta": 103.15}, "sites": [["Sr", "4e", 0, 0.2405, 0.25], ["Sr", "8f", 0.1036, 0.2517, 0.5629], ["W", "8f", 0.1988, 0.259, 0.844], ["O", "4e", 0, 0.7472, 0.25], ["O", "8f", 0.1163, 0.2061, 0.0906], ["O", "8f", 0.1202, 0.4829, 0.9124], ["O", "8f", 0.158, 0.0075, 0.4061], ["O", "8f", 0.2441, 0.4295, 0.2614]], "relaxed_in": "r²SCAN", "starting_structure": "a measured one from the Crystallography Open Database"}, "values": {"formation_energy_with_its_atom_put_in_its_element_eV": null, "element_as": null, "change_of_net_moment_muB": null}, "ground_state": {"method": "r²SCAN", "program": "dft", "energy_above_hull_meV_per_atom": 17, "magnetic_order": "none"}, "notes_on_the_results": {"notes": ["Its energy isn't settled. Of the 71 atoms over 5.0 Å away, it moves 1 by more than the 0.5 Å that is allowed. The largest such move is O's 0.62 Å, so the supercell may be too small for it, or the crystal unstable. In a supercell of 112 atoms that repeats every 11.2 Å, the calculation gave 5.57 eV for the vacancy on O5, against O₂ molecules. A lone vacancy's energy in this crystal may be very different, so nothing here counts as a value. A learned potential (PET-OMat) gave DFT its first guess."]}, "run_times": {"this_property": ["The learned potential PET-OMat, relaxations of a supercell with a vacancy (111 atoms, 5 defect positions): 5.6 min on 16 vCPUs (AMD EPYC).", "r²SCAN relaxation in a fixed cell, 10 runs (6 k-points): from 83 s (111 atoms, 8 steps) to 3.6 min (111 atoms, spin-polarised, 11 steps) on 16 vCPUs (AMD EPYC), summing to 20 min.", "r²SCAN single point, 22 runs: from 8 s (28 atoms, 60 k-points) to 3.3 min (111 atoms, 6 k-points, spin-polarised) on 16 vCPUs (AMD EPYC), summing to 37 min.", "r²SCAN single point (28 atoms, 24 k-points): 16 s on 4 vCPUs (AMD EPYC).", "Together these used 17 vCPU-hours.", "Its runs, timed or not, include those on the perfect crystal, but not any shared ones behind its element's energy."]}}